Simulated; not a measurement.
{"formula": "CaAs2I8", "space_group": "P-1", "property": "electric field gradients and quadrupole couplings", "method": {"name": "r²SCAN+rVV10", "program": "dft", "known_error": "In our tests on 74 crystals, 83 quadrupole couplings of various elements lay typically 10% from the measured ones, and within 25% four times in five, though small ones can be far off."}, "notes": ["The gradients are for atoms at rest. Vzz is the tensor's principal value of largest size. A coupling is the size of eQVzz/h, for the isotope's tabulated quadrupole moment Q (Stone, IAEA, INDC(NDS)-0833, 2021). A site's number counts its element's sites in the structure's order.", "Spin–orbit coupling is left out, which can move the gradients at and beside I. In our tests it moved some heavy elements' by next to nothing, and Bi's in Bi₂Se₃ by over half.", "The remaining notes are on the crystal's structure and ground state.", "The gap of a halide in r²SCAN+rVV10 is typically 25 to 35% too narrow, by our tests.", "With spin–orbit coupling a gap in r²SCAN+rVV10 is usually too narrow, so it needn't be nearer the real one than the gap without."], "values": {"sites": {"Ca": {"Vzz_1e21_V_per_m2": 1.37, "asymmetry": 0.76, "isotope": "43Ca", "quadrupole_coupling_size_MHz": 1.35, "highest_NQR_line_MHz": 0.273}, "As": {"Vzz_1e21_V_per_m2": -9.34, "asymmetry": 0.76, "isotope": "75As", "quadrupole_coupling_size_MHz": 70.2, "highest_NQR_line_MHz": 38.3}, "I1": {"Vzz_1e21_V_per_m2": 59.6, "asymmetry": 0.12, "Vzz_axis": "towards a neighbouring As", "isotope": "127I", "quadrupole_coupling_size_MHz": 992, "highest_NQR_line_MHz": 297}, "I2": {"Vzz_1e21_V_per_m2": 73.2, "asymmetry": 0.51, "Vzz_axis": "towards a neighbouring As", "isotope": "127I", "quadrupole_coupling_size_MHz": 1218, "highest_NQR_line_MHz": 349}, "I3": {"Vzz_1e21_V_per_m2": 88.0, "asymmetry": 0.04, "Vzz_axis": "towards a neighbouring As", "isotope": "127I", "quadrupole_coupling_size_MHz": 1465, "highest_NQR_line_MHz": 439}, "I4": {"Vzz_1e21_V_per_m2": -4.25, "asymmetry": 0.38, "Vzz_axis": "at 34° to its shortest bond (to Ca)", "isotope": "127I", "quadrupole_coupling_size_MHz": 70.8, "highest_NQR_line_MHz": 20.7}}}, "structure": {"cell": {"a": 4.302, "b": 10.036, "c": 10.012, "alpha": 95.9, "beta": 90.51, "gamma": 91.3}, "sites": [["Ca", "1a", 0, 0, 0], ["As", "2i", 0.3985, 0.2853, 0.7323], ["I", "2i", 0.0116, 0.304, 0.9477], ["I", "2i", 0.0103, 0.7839, 0.4605], ["I", "2i", 0.454, 0.5391, 0.7145], ["I", "2i", 0.484, 0.9449, 0.7806]], "relaxed_in": "r²SCAN+rVV10", "starting_structure": "a calculated one from the Alexandria database"}, "ground_state": {"method": "r²SCAN+rVV10", "program": "dft", "energy_above_hull_meV_per_atom": 23, "magnetic_order": "none"}, "notes_on_the_results": {"notes": ["By Löwdin's projections, I1's p orbital along the axis of Vzz holds 1.42 electrons, and the two across it 1.85 each on average; I2's p orbital along the axis of Vzz holds 1.33 electrons, and the two across it 1.86 each on average; I3's p orbital along the axis of Vzz holds 1.27 electrons, and the two across it 1.92 each on average. These counts move charge from anions to cations, so they compare only between sites with like neighbours, and to about 0.03 electron. In our tests such counts followed large changes of a gradient, but not always those of about 10%."]}, "run_times": {"this_property": ["r²SCAN+rVV10 single point with electric field gradients (11 atoms, 90 k-points): 13 s on 16 vCPUs (Intel Xeon).", "r²SCAN+rVV10 single point (11 atoms, 90 k-points): 28 s on 16 vCPUs (Intel Xeon).", "Together these used 11 vCPU-minutes."]}}